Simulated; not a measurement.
{"formula": "Ga2CrMoO6", "space_group": "C2/c", "property": "band gap", "method": {"name": "HSE06, without phonons or spin–orbit coupling", "program": "dft", "known_error": "In our tests on 44 magnetic insulators of 3d metals, HSE06 missed the measured gap, mostly an edge of absorption, by 0.7 eV on average, and was usually too wide."}, "notes": ["Whether the gap is direct is judged in the zone of the magnetic cell, which is twice as large as the crystal's primitive cell and folds its bands.", "Excitations within a partly filled d shell can absorb light far below this gap.", "An atomic sphere holds only a third to three quarters of a 4d or 5d ion's spin.", "The remaining notes are on the crystal's structure and ground state.", "The gap in r²SCAN+U may be too narrow, but a U on Mo or W can also open a gap in a crystal that is really a metal.", "r²SCAN+U can choose the wrong magnetic order, or give one to a crystal that really has none."], "caution": "Some of these results are doubtful; see the notes after them.", "structure": {"cell": {"a": 9.673, "b": 8.916, "c": 5.314, "beta": 100.68}, "sites": [["Ga", "8f", 0.1916, 0.0929, 0.3077], ["Cr", "4e", 0, 0.4093, 0.25], ["Mo", "4e", 0, 0.7653, 0.25], ["O", "8f", 0.1107, 0.4183, 0.6134], ["O", "8f", 0.1153, 0.2564, 0.1286], ["O", "8f", 0.1338, 0.0755, 0.6168]], "relaxed_in": "r²SCAN+U (U = 1 eV on Cr and 2.7 eV on Mo)", "starting_structure": "a calculated one from the Alexandria database"}, "values": {"band_gap_eV": 2.83, "gap_type": "indirect", "least_direct_gap_eV": 2.96, "sizes_of_the_largest_moments_within_atomic_spheres_μB": {"Cr": 2.42, "Mo": 1.75}}, "ground_state": {"method": "r²SCAN+U", "program": "dft", "energy_above_hull_meV_per_atom": 7, "band_gap_eV": 2.53, "magnetic_order": "antiferromagnetic"}, "notes_on_the_results": {"notes": ["HSE06 can hold up moments and open a false gap in a compound of a 4d or 5d metal that is really a metal, as many ruthenates and molybdates are."]}, "run_times": {"this_property": ["HSE06 single point with band energies (40 atoms, 16 k-points, bands at 6 k-points, spin-polarised): 87 s on 32 vCPUs (AMD EPYC).", "PBEsol+U single point (40 atoms, 9 k-points, spin-polarised): 22 s on 4 vCPUs (AMD EPYC).", "HSE06 single point (40 atoms, 16 k-points, spin-polarised): 10 min on 16 vCPUs (AMD EPYC).", "Together these used 3.5 vCPU-hours."]}}